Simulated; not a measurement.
{"formula": "BaYb2NiO5", "space_group": "Immm", "property": "shifts of the vibrations at Γ with pressure", "method": {"name": "harmonic modes at Γ, from force constants by displacements in r²SCAN+U, in cells with 1% less and more volume, with the shape and atoms relaxed, in the same magnetic order", "program": "The DFT code, with our own scripts for the modes and their slopes", "known_error": "We haven't tested a magnet's slopes against measurement, but in 14 insulators without moments, half of 62 measured slopes, all under 10 cm⁻¹ per GPa, were met within 0.4."}, "notes": ["A Grüneisen parameter is −d ln ν/d ln V, and a slope is that times the frequency over the bulk modulus, both at zero pressure and 0 K.", "In our tests, two codes' Grüneisen parameters differed by up to 0.15 for lines above 170 cm⁻¹, and mostly by up to 0.4 for those from 90 to 150, and none under 90 was compared. For a line near 90 cm⁻¹ that pressure softens fast, they were −5.9 and −4.4.", "Polar modes are taken at their transverse frequencies.", "The magnetic order lowers the symmetry, and so splits some lines. Their means are given.", "The values leave out spin–orbit coupling.", "The remaining notes are on the crystal's structure and ground state.", "A real form can lie above another if it is made at high pressure or temperature. DFT can also misrank two forms, as r²SCAN puts rutile above anatase, and hcp Co above bcc.", "r²SCAN binds trivalent Yb too weakly, by about 0.6 eV for each Yb atom beyond its usual error, and divalent YbCl₂ by 0.4, in our tests against measurement. It also puts Yb's filled 4f levels too high, which narrows the gap of a compound of divalent Yb or closes it.", "The ground state's two gaps alone don't show whether spin–orbit coupling has inverted the bands.", "Beside the open 4f shell of trivalent Ce, Eu or Yb, the gap in r²SCAN+U usually opens at the 4f levels, and was 4 to 8 times too narrow in our tests on five oxides.", "r²SCAN+U can choose the wrong magnetic order, or give one to a crystal that really has none."], "caution": "Some of these results are doubtful; see the notes after them.", "structure": {"cell": {"a": 3.748, "b": 5.689, "c": 11.19}, "sites": [["Ba", "2a", 0, 0, 0], ["Yb", "4j", 0.5, 0, 0.2968], ["Ni", "2c", 0.5, 0.5, 0], ["O", "2d", 0.5, 0, 0.5], ["O", "8l", 0, 0.2395, 0.3499]], "relaxed_in": "r²SCAN+U (U = 2.4 eV on Ni)", "starting_structure": "a measured one from the Crystallography Open Database"}, "values": {"highest_mode_slope_cm-1_per_GPa": 8.3, "highest_mode_gruneisen_parameter": 1.57, "least_gruneisen_parameter_of_modes_from_50_cm-1": 0.63, "modes": [{"frequency_cm-1": 111, "symmetry": "B2g", "allowed_in": "Raman", "gruneisen_parameter": 1.9, "slope_cm-1_per_GPa": 1.4, "kinetic_energy_and_motion": "Yb 100%"}, {"frequency_cm-1": 165, "symmetry": "Ag", "allowed_in": "Raman", "gruneisen_parameter": 1.5, "slope_cm-1_per_GPa": 1.7, "kinetic_energy_and_motion": "Yb 100%"}, {"frequency_cm-1": 185, "symmetry": "B3g", "allowed_in": "Raman", "gruneisen_parameter": 0.98, "slope_cm-1_per_GPa": 1.2, "kinetic_energy_and_motion": "Yb 82%, O 18%"}, {"frequency_cm-1": 250, "symmetry": "B2u", "allowed_in": "infrared", "gruneisen_parameter": 0.63, "slope_cm-1_per_GPa": 1.1, "kinetic_energy_and_motion": "O 69%, Ni 21%"}, {"frequency_cm-1": 315, "symmetry": "B2g", "allowed_in": "Raman", "gruneisen_parameter": 1.44, "slope_cm-1_per_GPa": 3.0, "kinetic_energy_and_motion": "O 100%"}, {"frequency_cm-1": 333, "symmetry": "B1g", "allowed_in": "Raman", "gruneisen_parameter": 1.5, "slope_cm-1_per_GPa": 3.4, "kinetic_energy_and_motion": "O 100%"}, {"frequency_cm-1": 418, "symmetry": "Ag", "allowed_in": "Raman", "gruneisen_parameter": 1.06, "slope_cm-1_per_GPa": 3.0, "kinetic_energy_and_motion": "O 100%"}, {"frequency_cm-1": 441, "symmetry": "B3g", "allowed_in": "Raman", "gruneisen_parameter": 1.89, "slope_cm-1_per_GPa": 5.6, "kinetic_energy_and_motion": "O 100%; stretches Ni–O"}, {"frequency_cm-1": 533, "symmetry": "Ag", "allowed_in": "Raman", "gruneisen_parameter": 1.45, "slope_cm-1_per_GPa": 5.2, "kinetic_energy_and_motion": "O 100%; stretches Ni–O"}, {"frequency_cm-1": 789, "symmetry": "B3u", "allowed_in": "infrared", "gruneisen_parameter": 1.57, "slope_cm-1_per_GPa": 8.3, "kinetic_energy_and_motion": "O 82%, Ni 18%; stretches Ni–O"}], "other_modes_as_cm-1_and_gruneisen_parameter": [[56, 5.7], [103, 3.1], [109, 2.4], [129, 4.0], [170, 3.43], [180, 1.77], [188, 1.53], [217, 2.31], [237, 2.54], [309, 1.34], [312, 1.98], [392, 2.25], [403, 1.73], [559, 1.36]], "bulk_modulus_GPa": 149, "percent_change_of_axes_for_1_percent_of_volume": {"a": 0.3, "b": 0.37, "c": 0.33}}, "ground_state": {"method": "r²SCAN+U", "program": "dft", "energy_above_hull_meV_per_atom": 19, "magnetic_order": "antiferromagnetic"}, "notes_on_the_results": {"notes": ["Its harmonic spectrum, by frozen waves, isn't settled, since shifts of the atoms by about 0.003 Å changed the energy or the moments by more than harmonic forces allow. So its stability isn't known, and the same may have spoilt the numbers here.", "The remaining notes are on the crystal's structure and ground state.", "Another structure of this formula, a measured one (COD 1006038) in space group Pnma, lies 19 meV per atom below the crystal."]}, "run_times": {"this_property": ["r²SCAN+U relaxation in a fixed cell, 7 runs (18 atoms, 200 k-points, spin-polarised): from 68 s to 2.9 min (both of those: 1 step) on 16 vCPUs, summing to 16 min.", "r²SCAN+U finite-difference Γ-point phonons with their ground state, 3 runs (18 atoms, 200 k-points, spin-polarised): 55 min to 2.4 h each on 16 vCPUs, summing to 4.6 h.", "r²SCAN+U finite-difference Γ-point phonons with their ground state, with its SCF unconverged (18 atoms, 200 k-points, spin-polarised): 20 min on 16 vCPUs (AMD EPYC).", "Together these used 84 vCPU-hours."]}}